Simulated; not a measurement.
{"formula": "Sc2Pt3Al", "space_group": "R-3m", "property": "relaxed structure and formation energy", "method": {"name": "r²SCAN", "program": "our DFT code", "known_error": "On alloys and other crystals with few anions or none in our tests, it missed measured formation enthalpies by 0.05 eV per atom and volumes by 1.5% on average. Its competing phases and elements may have used any of our builds. Put on one zero, their energies agreed within 0.13 meV per atom in nine of ten, but about one magnetic run in fifty ended in another state."}, "notes": ["A learned potential took the relaxation's first steps, and DFT finished it. No distortion of lower symmetry was looked for, except any that an order of spins or orbitals brings, so the crystal may be unstable against one.", "The values with spin–orbit coupling rest on a further run, with no atom moved. All the others leave it out. In our tests on six compounds, our DFT code and VASP differed by 0.01 eV per atom on average in the coupling's effect on the formation energy.", "The hull is built from a list of measured and predicted phases of these elements, in the same method. Most of those were relaxed by a learned potential and then loosely by DFT, which in a few left the potential's cell as it was.", "In our tests the cohesive energies of 22 transition metals missed by 0.4 eV per atom on average, and a compound carries its elements' errors in proportion.", "The states at the Fermi level are averaged over about 0.1 eV.", "The formation energy is relative to hcp Sc (ferromagnetic in r²SCAN, unlike the real metal; the moments lower that metal by about 40 meV per Sc atom), fcc Pt and fcc Al.", "Our list of phases has no other structure of this formula, so none was compared."], "values": {"formation_energy_eV_per_atom": -1.219, "energy_above_hull_meV_per_atom": 62, "cohesive_energy_eV_per_atom": 6.0, "band_gap_eV": 0.0, "states_at_fermi_level_per_eV_per_atom": 0.45, "unenhanced_sommerfeld_coefficient_mJ_per_K2_per_mol_of_atoms": 1.06, "density_g_per_cm3": 11.5, "volume_Å3_per_atom": 16.9, "magnetic_order": "none", "formation_energy_with_spin_orbit_eV_per_atom": -1.209, "band_gap_with_spin_orbit_eV": 0.0, "states_at_fermi_level_with_spin_orbit_per_eV_per_atom": 0.48, "dimensions_of_bonding": 3, "is_polar": false, "nearest_neighbours_Å": {"Pt–Al": 2.54, "Sc–Pt": 2.92}, "neighbours": {"Sc": "9 Pt (3 at 2.92 and 6 at 3.11 Å), 4 Sc (1 at 3.07 and 3 at 3.26 Å) and 3 Al at 3.15 Å", "Pt": "2 Al at 2.54 Å, 4 Pt at 2.70 Å and 6 Sc (2 at 2.92 and 4 at 3.11 Å) [icosahedron]", "Al": "6 Pt at 2.54 Å and 6 Sc at 3.15 Å [icosahedron]"}, "lowest_mixture_of_other_formulas": [{"formula": "ScPt", "space_group": "Cmcm", "share_of_atoms": 0.5, "formation_energy_eV_per_atom": -1.32, "structure_is_from": "OQMD"}, {"formula": "ScPt3Al2", "space_group": "P6_3/mmc", "share_of_atoms": 0.5, "formation_energy_eV_per_atom": -1.243, "structure_is_by_analogy": true}], "energy_above_that_mixture_meV_per_atom": 62}, "structure": {"cell": {"a": 5.404, "c": 12.025}, "sites": [["Sc", "6c", 0, 0, 0.3722], ["Pt", "9d", 0.5, 0, 0.5], ["Al", "3a", 0, 0, 0]], "relaxed_in": "r²SCAN", "before_relaxation": {"source": "a calculated one from the Alexandria database", "space_group": "R-3m", "cell": {"a": 5.431, "c": 12.122}, "sites": [["Sc", "6c", 0, 0, 0.3722], ["Pt", "9d", 0.5, 0, 0.5], ["Al", "3a", 0, 0, 0]]}}, "notes_on_the_results": {"notes": ["The ScPt in the mixture lies 15 meV per atom below a measured form, which is in space group Pm-3m (COD 1523662).", "No lower state came from starting with parallel or opposed spins."]}, "run_times": {"relaxation_and_ground_state": ["The learned potential PET-MAD, first guess at the structure, which DFT may not use (6 atoms): 9 s on 4 vCPUs (AMD EPYC).", "Our DFT code, r²SCAN single point, 10 runs: from 6 s (6 atoms, 108 k-points, spin-polarised) to 23 s (12 atoms, 200 k-points, spin-polarised, light settings) on 4 vCPUs (AMD EPYC), summing to 1.8 min.", "Our DFT code, r²SCAN single point, 2 runs (12 atoms, 200 k-points, spin-polarised, light settings): 12 to 17 s each on 16 vCPUs (AMD EPYC).", "Our DFT code, r²SCAN relaxation (6 atoms, 500 k-points, 5 steps): 12 s on 4 vCPUs (AMD EPYC).", "Our DFT code, r²SCAN single point with band energies (6 atoms, 8×8×8 k-mesh, bands at 247 k-points): 16 s on 4 vCPUs (AMD EPYC).", "Our DFT code, r²SCAN single point with density of states (6 atoms, 243 k-points, 1,944-point k-mesh for the density of states): 15 s on 4 vCPUs (AMD EPYC).", "Our DFT code, r²SCAN+SOC single point with density of states (6 atoms, 243 k-points, 1,944-point k-mesh for the density of states): 18 s on 16 vCPUs (AMD EPYC).", "Together these used 23 vCPU-minutes."]}}